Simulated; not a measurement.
{"title": "Na dissolved in Ru₂Al₃", "series": ["Guests in Ru₂Al₃, on the Al site", "Guests in Ru₂Al₃, on the Ru site", "Na in intermetallic compounds, on a host atom's site"], "method": "Plane-wave PAW DFT in our DFT code, in a neutral periodic cell of the ideal crystal, of fixed size, at 0 K, with no zero-point energy or spin–orbit coupling. The learned potential PET-MAD-S 1.6 proposed starting structures, and gives none of the values. r²SCAN relaxed them with quicker settings: a 2×2×2 k-mesh, a smearing of 0.2 eV, coarser grids, larger cores for a host's late metals, and plane waves that fade out around 390 eV. r²SCAN's energies are single points at those structures, on a 5×5×5 mesh (interpolated from a coarser one) with that cutoff at 450 eV and a search for lower electronic and magnetic states, and are extrapolated from a smearing of 0.1 eV to none. PBEsol, RPBE and optB86b-vdW gave single points on the coarse mesh, with spin only where r²SCAN has moments and with those structures stretched to each one's own lattice, and take r²SCAN's correction for the mesh.", "definitions": "A solution energy is that of putting one guest atom in the crystal, and is positive where that costs energy. The guest comes from body-centred cubic Na. A removed host atom goes to a reservoir at either of two limits. Each is where the host meets that pure element (hexagonal close-packed Ru; face-centred cubic Al) or, if that comes first, where the other element's vacancies cost nothing. Each method has its own limits, which are named as in r²SCAN. These are outer bounds, which ignore antisites, the host's other compounds and any that the guest would form. A relaxation volume is by how much the defect would swell the crystal at a fixed shape (which the bulk modulus also assumes), from the cell's pressure. The strain energy is roughly what that swelling would take off the solution energy, and hasn't been taken off. A route's highest saddle includes the making of any vacancy, and so is its activation energy in equilibrium, along its easiest direction. Routes and sites that aren't listed aren't compared, and may be lower.", "known_errors": "These solution energies haven't been checked against measurements. In compounds, activation energies were on average 51% off the measured ones, and 9 of 10 were too high. That misses our mark for the values. In tests, a final mesh 1.6 times as dense moved 9 solution energies by 0.03 eV on average (0.9% of their size, and 0.06 eV at most). Cells of twice the size moved 15 solution energies by 0.05 eV on average (1.4% of their size, and 0.19 eV at most). VASP in our DFT code's place moved 9 solution energies by 0.01 eV on average (0.3% of their size, and 0.03 eV at most).", "doubts": ["Some of these results are doubtful; see the notes after them."], "host": {"name": "Ru₂Al₃", "structure": "Os₂Al₃ type", "space_group": "I4/mmm (139)", "r²SCAN lattice constants, Å": [3.077, 3.077, 14.287], "r²SCAN bulk modulus, GPa": 194, "supercell": "125 sites, at least 13.01 Å from their images", "formation energy, eV per atom": {"r²SCAN": -0.77, "PBEsol": -0.67, "RPBE": -0.67, "optB86b-vdW": -0.67}, "r²SCAN mean Bader charges, e": {"Ru": -2.96, "Al": 1.98}, "r²SCAN chemical potentials, in eV from the pure elements'": {"Ru-rich": {"Ru": 0.0, "Al": -1.28}, "Al-rich": {"Ru": -1.91, "Al": 0.0}}}, "sites": {"on the Ru site": {"solution energy, eV": {"against pure Ru": {"r²SCAN": 3.56, "PBEsol": 3.39, "RPBE": 3.42, "optB86b-vdW": 3.31}, "Ru-rich": {"r²SCAN": 3.56, "PBEsol": 3.39, "RPBE": 3.42, "optB86b-vdW": 3.31}, "Al-rich": {"r²SCAN": 1.64, "PBEsol": 1.71, "RPBE": 1.74, "optB86b-vdW": 1.64}}, "agreement": "r²SCAN, PBEsol, RPBE and optB86b-vdW put its value against pure Ru from 3.31 to 3.56 eV, a spread of 7% of r²SCAN's value.", "in r²SCAN": {"guest's nearest atoms' distances, Å": {"Al": [2.72, 2.72, 2.72, 2.72, 2.73, 2.73, 2.73, 2.73, 3.21], "Ru": [2.79, 3.04, 3.04, 3.04, 3.04]}, "guest's Bader charge, e": 0.72, "guest's Bader volume, Å³": 6.7, "guest's moment, μB": 0.0, "relaxation volume, Å³": 9.0, "those distances in the perfect crystal, Å": {"Al": [2.51, 2.51, 2.51, 2.51, 2.65, 2.65, 2.65, 2.65, 2.86], "Ru": [3.02, 3.08, 3.08, 3.08, 3.08]}, "guest's distance from the site, Å": 0.21, "largest move of a host atom, Å": 0.19, "strain energy of the fixed cell, eV": 0.03, "atoms around the guest (x y z from it, Å)": "Al -1.60 -1.60 1.52; Al 1.60 -1.60 1.52; Al -1.60 1.60 1.52; Al 1.60 1.60 1.52; Al -1.66 -1.67 -1.37; Al 1.67 -1.67 -1.37; Al -1.67 1.67 -1.37; Al 1.67 1.67 -1.37; Ru 0.00 0.00 -2.79; Ru 0.00 3.03 0.21; Ru 0.00 -3.03 0.21; Ru 3.03 0.00 0.21; Ru -3.03 0.00 0.21; Al 0.00 0.00 3.21"}}, "on the Al site": {"solution energy, eV": {"against pure Al": {"r²SCAN": 3.72, "PBEsol": 3.64, "RPBE": 3.57, "optB86b-vdW": 3.43}, "Ru-rich": {"r²SCAN": 2.44, "PBEsol": 2.52, "RPBE": 2.45, "optB86b-vdW": 2.31}, "Al-rich": {"r²SCAN": 3.72, "PBEsol": 3.64, "RPBE": 3.57, "optB86b-vdW": 3.43}}, "agreement": "r²SCAN, PBEsol, RPBE and optB86b-vdW put its value against pure Al from 3.43 to 3.72 eV, a spread of 8% of r²SCAN's value.", "in r²SCAN": {"guest's nearest atoms' distances, Å": {"Ru": [2.65, 2.65, 2.65, 2.65, 2.92], "Al": [2.69, 2.69, 2.69, 2.7, 2.85, 3.04, 3.04, 3.04, 3.04]}, "guest's Bader charge, e": 0.73, "guest's Bader volume, Å³": 6.3, "guest's moment, μB": 0.0, "relaxation volume, Å³": 4.7, "those distances in the perfect crystal, Å": {"Ru": [2.51, 2.51, 2.51, 2.51, 2.86], "Al": [2.7, 2.7, 2.7, 2.7, 2.77, 3.08, 3.08, 3.08, 3.08]}, "guest's distance from the site, Å": 0.07, "largest move of a host atom, Å": 0.13, "strain energy of the fixed cell, eV": 0.01, "atoms around the guest (x y z from it, Å)": "Ru 1.58 -1.58 1.42; Ru -1.58 -1.58 1.42; Ru -1.58 1.58 1.42; Ru 1.58 1.58 1.42; Al 1.55 -1.55 -1.57; Al 1.55 1.55 -1.57; Al -1.55 -1.55 -1.57; Al -1.55 1.55 -1.57; Al 0.00 0.00 2.85; Ru 0.00 0.00 -2.92; Al 3.04 0.00 0.11; Al 0.00 -3.04 0.11; Al -3.04 0.00 0.11; Al 0.00 3.04 0.11", "each Wyckoff site's energy over the lowest, with the quicker settings, eV": [["2a", 0.4], ["4e", 0.0]]}}}, "compared": {"Ru-rich": {"lowest of these sites": {"r²SCAN": "Al site", "PBEsol": "Al site", "RPBE": "Al site", "optB86b-vdW": "Al site"}, "each route's highest saddle over the guest on its lowest site, eV": {"by Ru vacancies": {"r²SCAN": 6.4, "PBEsol": 5.92, "RPBE": 5.72, "optB86b-vdW": 5.9}, "by Al vacancies": {"r²SCAN": 3.05, "PBEsol": 2.99, "RPBE": 2.69, "optB86b-vdW": 2.79}}, "lowest of these routes": {"r²SCAN": "by Al vacancies", "PBEsol": "by Al vacancies", "RPBE": "by Al vacancies", "optB86b-vdW": "by Al vacancies"}}, "Al-rich": {"lowest of these sites": {"r²SCAN": "Ru site", "PBEsol": "Ru site", "RPBE": "Ru site", "optB86b-vdW": "Ru site"}, "each route's highest saddle over the guest on its lowest site, or in a pair with a vacancy where that lies lower, eV": {"by Ru vacancies": {"PBEsol": 3.42, "RPBE": 3.17, "optB86b-vdW": 3.27}, "by Al vacancies": {"r²SCAN": 6.51, "PBEsol": 6.08, "RPBE": 5.75, "optB86b-vdW": 5.74}}, "such a pair's depth under the lowest site, with its vacancy paid for and with no clusters, eV": {"on Ru sites": {"r²SCAN": 0.11, "PBEsol": 0.05, "RPBE": 0.11, "optB86b-vdW": 0.04}}, "lowest of these routes": {"r²SCAN": "by Ru vacancies", "PBEsol": "by Ru vacancies", "RPBE": "by Ru vacancies", "optB86b-vdW": "by Ru vacancies"}}}, "notes_on_the_results": {"doubts": ["The route by Ru vacancies has doubts, which its own record lists.", "The route by Al vacancies has doubts, which its own record lists."]}, "run_times": ["r²SCAN relaxation of the perfect supercell, in our DFT code (125 atoms): 48 s on 16 vCPUs (AMD EPYC).", "r²SCAN single points at the full cutoff, on the fine mesh with a search for lower electronic states, and on the coarse mesh, in our DFT code, 3 runs (125 atoms): 29 to 36 s each on one H100.", "single points in PBEsol, RPBE, optB86b-vdW, in our DFT code, 3 runs (125 atoms): 12 to 13 s each on one H100.", "relaxations of a reference crystal or molecule in each functional, in our DFT code, 8 runs (1 to 5 atoms): 5 to 53 s each on 8 vCPUs (AMD EPYC).", "a search for single sites' forms with the learned potential PET-MAD-S 1.6, which only proposes structures, 2 runs (125 atoms): 79 to 116 s each on 4 vCPUs (AMD EPYC).", "r²SCAN relaxations of one site, in our DFT code, 2 runs (125 atoms): 52 to 109 s each on 8 vCPUs (AMD EPYC 9755)."]}